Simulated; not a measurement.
{"formula": "Ba3U2VO9", "space_group": "P-3m1", "property": "Bader charges", "method": {"name": "r²SCAN+U (U = 1 eV on uranium and 1 eV on V), with Bader's analysis of the density", "program": "our DFT code", "known_error": "In our tests on over 100 crystals, our DFT code's and VASP's mean charges of an element differed by 0.01 e in the median, and by about 0.3 e at most, in perchlorates, where our DFT code's match a calculation with all the electrons."}, "notes": ["A Bader charge is not an oxidation state: in a salt it's usually smaller, and in an alloy it also counts how the atoms share the space.", "Our own script averages the atoms' charges, and gives any maximum of the density on a bond between two like atoms of a non-metal or metalloid to those atoms.", "The values leave out spin–orbit coupling.", "The remaining notes are on the crystal's structure and ground state.", "The ground state's moments on uranium are the spins alone, without the orbital moments that spin–orbit coupling brings. The real moments on uranium, and their order, may be quite different, or they may vanish.", "In our tests on oxides, the gap in r²SCAN with a U missed measured ones by 0.5 eV on average, and was about as often too wide as too narrow.", "With spin–orbit coupling a gap in r²SCAN+U is usually too narrow, so it needn't be nearer the real one than the gap without.", "r²SCAN+U can choose the wrong magnetic order, or give one to a crystal that really has none."], "values": {"mean_charges_e": {"Ba": 1.59, "U": 2.71, "V": 1.64, "O": -1.31}, "mean_basin_volumes_Å3": {"Ba": 23.5, "U": 14.8, "V": 9.5, "O": 14.0}}, "structure": {"cell": {"a": 6.039, "c": 7.461}, "sites": [["Ba", "1a", 0, 0, 0], ["Ba", "2d", "1/3", "2/3", 0.3484], ["U", "2d", "1/3", "2/3", 0.8214], ["V", "1b", 0, 0, 0.5], ["O", "3e", 0.5, 0, 0], ["O", "6i", 0.1659, 0.8341, 0.6649]], "relaxed_in": "r²SCAN+U (U = 1 eV on uranium and 1 eV on V)", "starting_structure": "a calculated one from the Alexandria database"}, "ground_state": {"method": "r²SCAN+U", "program": "our DFT code", "energy_above_hull_meV_per_atom": 7, "magnetic_order": "antiferromagnetic"}, "run_times": {"this_property": ["Our DFT code, r²SCAN+U single point with Bader charges (30 atoms, 72 k-points, spin-polarised): 43 s on 16 vCPUs (Intel Xeon)."]}}